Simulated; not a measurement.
{"series": "The residual resistivity of Mo (bcc) with H between the sites", "what_changes": "their number", "about": "These values are gathered from the members' own records, and the series may have further members that aren't given here. A pair of members is compared in the methods that have both. The methods disagree on it if two put it in opposite orders, each by more than any stated margin, and it's otherwise too close to tell if one is within that margin. Signs are counted likewise. A percentage is null where the mean size is within the margin. Agreement between methods doesn't show that they're right.", "quantities": [{"quantity": "the residual resistivity, in µΩ·cm", "methods_and_checks": ["The Kubo–Greenwood formula on plane-wave DFT in VASP, with our own extrapolation from an added scattering rate η to none, in three random supercells of about 200 sites, with their atoms at rest after relaxations by a learned potential and then PBEsol. That potential alone chose the place between the sites. The cells' scatter leaves a value unsure by several per cent or more, in all the methods alike, so close members' order is unsure. We didn't calculate whether a crystal would hold so much disorder. We compared about 680 of our results with about 3 defects for each 100 sites, in PBEsol, with the dilute limit by another method and program, which they needn't match exactly. In hosts with ample carriers, about 530 defects with no spin gave a median of 0.99 times that limit, with four fifths between 0.78 and 1.22 times, and all between 0.3 and 2.5. Another 70 weak scatterers, whose limit is under 5 µΩ·cm, gave 0.8 to 2.3 times, and 34 that were run with spin 0.2 to 1.9. In semimetals and other hosts with few carriers, 46 gave 0.1 to 3.3 times. That leaves out the cases that we call unresolved and ten whose guests lay in another place, and no larger amount was compared. The functionals share these errors, so their spread is no bound on them. This method narrowly passed its lab check on crystals. r²SCAN (or PBEsol, for three with moments) was off by a factor of 1.32 on average, where our limit for passing is 1.35, against the measured residual resistivities of 21 crystals with 2 to 26% of vacancies or solutes. It gave 0.6 to 1.3 times the measured value, but 3.5 times for one nitride whose perfect crystal is unstable. It put in the right order all ten pairs that differ only in amount, and whose measured values differ by over 20%. None had interstitials or exchanged atoms, and none was of NiAl, TiN, Ru, Mo, Rh or Ir."], "members": [{"member": "3.0 for each 100 of all its sites", "r²SCAN": 2.7, "PBEsol": 2.6, "LDA": 2.6}, {"member": "6.0 for each 100 of all its sites", "r²SCAN": 4.9, "PBEsol": 4.7, "LDA": 4.7}, {"member": "12.0 for each 100 of all its sites", "r²SCAN": 9.7, "PBEsol": 9.6, "LDA": 9.5}], "agreement": {"margin": 2.0, "all methods": {"on_each_member's_sign": {"agree": 3, "disagree": 0}, "on_each_pair's_order": {"agree": 3, "disagree": 0}}, "PBEsol against r²SCAN": {"on_each_member's_sign": {"agree": 3, "disagree": 0}, "on_each_pair's_order": {"agree": 3, "disagree": 0}, "mean_difference": -0.133, "mean_absolute_difference_as_percent_of_the_mean_size": 2.3, "mean_absolute_difference_in_changes_between_members_as_percent_of_their_mean_size": 1.4}, "LDA against r²SCAN": {"on_each_member's_sign": {"agree": 3, "disagree": 0}, "on_each_pair's_order": {"agree": 3, "disagree": 0}, "mean_difference": -0.167, "mean_absolute_difference_as_percent_of_the_mean_size": 2.9, "mean_absolute_difference_in_changes_between_members_as_percent_of_their_mean_size": 1.4}}}]}